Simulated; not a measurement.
{"what": "the F 1s, Ga 2p and O 1s XPS lines at a defect", "defect": "a vacancy of O", "passivant": "2 F", "place": "0.8 Å into the amorphous Al₂O₃ from interface 1, the Ga face, (0001), of GaN under Al₂O₃", "stack": "Al₂O₃ on GaN(0001)", "series": ["XPS lines: the passivants of one O vacancy (at O157, a vacancy of O) in a stack of Al₂O₃ on GaN(0001), by the passivant"], "model": "The clean cell has 285 atoms and is 11.5 × 11.5 Å in the plane. It repeats 13 Å of GaN and 11 Å of amorphous Al₂O₃, with no vacuum. The cell is a periodic stack of 13 Å of GaN(0001), at its own r²SCAN lattice in the plane, and 11 Å of amorphous Al₂O₃, of about 3.2 g/cm³. The channel's two faces have 14 Ga–O, 12 N–Al, 3 N–H and 1 Ga–H bonds. The film has just enough oxygen to close every shell. The learned potentials NEP89 and PET-MAD melted the film and cooled it over about 110 ps, with restraints that kept the faces' chosen bonds, the layers and a small dipole, and hindered its crystallising. It was chosen from several such quenches for a clean gap and a weak field in the channel, in r²SCAN. r²SCAN made and undid 24 defects in it, to let it settle, and relaxed its atoms and its period. A real interface has many local structures, and this is only one model. The disorder of so small a cell leaves a built-in field of about 0.9 V/nm in the film, in HSE06, which shifts its levels with depth. The Al₂O₃ has partly ordered, following the crystal, with its O in five planes, so it is no true glass, though its band edges are taken as the glass's.", "method": "XPS binding energies by ΔSCF in VASP 6.6.1, with plane waves to 420 eV and PAW potentials, in the screened hybrid HSE06, the meta-GGA r²SCAN and the GGA PBEsol, each self-consistent. A binding energy is the total energy with one core electron taken from one atom, less the ground state's, with the atoms held. The valence electrons relax about the hole. The hole is spherical and has no spin, and the other core electrons are frozen, so there are no multiplets, spin–orbit splittings, satellites or widths. The structures were relaxed beforehand in our DFT code's HSE06. The runs have the one k-point (¼, ¼, ¼). The electron leaves the cell, and the hole's periodic images are removed by this study's own solution of Komsa and Pasquarello's model, with the layers' calculated optical permittivities. That leaves a lone hole at its nearest interface, with the thick layer on each side going on for ever, and with any layer of under 8.5 Å between them as it is. No layer has free carriers. The defect has the lowest form that a search found near its site, from starts that were built by rule or proposed by learned potentials. It's named as it was built, and its bonds show what it became. Only a few of the added and near atoms have a hole. Most near ones were picked for a bond to an added atom or for the largest change of their potential in our DFT code, so they aren't typical. Each charge has the spin that a search for lower electronic states found in our DFT code, and keeps it with the hole. Of the charges that stayed at the defect, those given are up to three that HSE06 has lowest as the Fermi level crosses the gap of GaN, with the one at its top, and the neutral one of a bare O vacancy. None under −4 was tried, and those over +4 only for some impurities and added protons. The defect's own images are removed by that model too, with static permittivities, and its cell is lined up with the clean stack at the far atoms. The PAW files are Al_GW, F, Ga_d, H, N and O. VASP's warning from BRMIX comes once, as a charged cell's run starts from neutral atoms' densities, and is harmless there. Where mixing didn't settle, a run went on by direct minimisation, and any error from FEXCP is that first try's.", "known_errors": "Against measurements, this study's HSE06 values (r²SCAN's at metals) were off on average by 0.32 eV (28.4%) in 55 shifts of atoms at interfaces or defects (with the right sign in 50 of the 51 of 0.3 eV or more), 0.33 eV (12.1%) in 16 shifts between layers (with the right sign in 16 of the 16 of 0.3 eV or more) and 0.42 eV (42% of a typical shift of 1 eV) in 38 lines counted from another element's or from a metal's Fermi level. Our marks are 25% with nine right signs in ten for each of the first two groups, and 0.5 eV for the third. By those, the first misses. Without GeO₂'s values, whose miss led us to change Ge's PAW file, the first group was 0.29 eV (26.6%) off, and the first misses. 49 more measured values have no calculated one. A measured peak's assignment to a bonding is itself often inferred, and some were measured on another shell, as Ga's and Ge's 3d. Of the shifts in the first two groups, Ga's 6 were 0.39 eV (55%) off, too small; O's 12 were 0.50 eV (32.1%) off. As a test of the frozen core, HSE06's shifts between gas molecules were set against all-electron ΔSCF in PySCF: F 1s was, on average over 9 shifts, 0.05 eV (3%) off, mostly too large; Ga 2p was, on average over 2 shifts, 0.08 eV (5%) too large; O 1s was, on average over 15 shifts, 0.02 eV (1%) off. In r²SCAN, a cell of twice the area moved six shifts in three clean stacks by up to 0.04 eV (4% of a shift of 1 eV), and a 4 × 4 mesh of k-points by up to 0.01. A shift between two layers includes this model's interface dipole. Its error can only be judged from the band offsets, which have the functional's own error too. In our DFT code's HSE06 its barrier for holes from GaN into amorphous Al₂O₃, at its (0001) face, is 0.65 eV (60%) under the median of 5 laboratories' measurements, which span 1.4 eV. In our DFT code's HSE06 its barrier for holes from GaN into amorphous Al₂O₃, at its (000-1) face, is 0.56 eV (28%) under one laboratory's measurement. Over this study's defects the size checks average 0.02, 0.03 and 0.07 eV at charges 0, ±1 and ±2 (about 9, 3 and 6% of the initial-state changes), though far-reaching forms have none. At ±3 and ±4, where few have one, the correction for the defect's images averages 0.4 eV (25%). No higher charge has one, so those are the least sure. ", "conventions": "A shift is positive where the binding energy is higher, and counts from a layer's mean line in the clean stack: Ga 2p from that of the GaN and O 1s from that of the amorphous Al₂O₃. A mean line is that of the layer's regular inner atoms, with their mean initial state and the mean screening of up to three of them. A shift's initial-state part is that of the core's Kohn–Sham level in the ground state, and its final-state part is the rest, which comes from how the hole is screened. Each binding energy is calculated as a difference from the same line in a gas, and put on an absolute scale by the measured F 1s at 694.23 eV in HF (as given in Huang, J. Chem. Theory Comput., 20, 7990, 2024) and O 1s at 539.9 eV in H₂O (as given in Huang, J. Chem. Theory Comput., 20, 7990, 2024). A shift uses no measured value. The valence edge of GaN is its bulk's, at the layer's middle in the clean stack, in each functional's own bands, and a crystal's includes spin–orbit coupling. Its distance from this cell's last filled level is our DFT code's, with r²SCAN's for PBEsol. A measurement from the Fermi level is higher by that level's height over the edge. An IAO charge is an atom's charge in our DFT code's intrinsic atomic orbitals, in HSE06, without the hole. Atoms keep their numbers in the clean stack. A depth counts from the plane that divides two layers, which an interface's own atoms can lie on either side of. Interface 1 is the Ga face, (0001), of GaN under Al₂O₃. Interface 2 is the N face, (000-1), of GaN under Al₂O₃. Added atoms follow the last. A change is an atom's binding energy with the defect, less its own in the clean stack. Places in Å count from the defect's centre, with z across the layers.", "mean_lines_of_the_clean_stack": [{"line": "Ga 2p", "layer": "GaN", "inner_atoms": 45, "of_which_a_hole_counts_in_the_mean": 1, "shift_eV": "the zero", "Ga 2p binding energy from the valence edge of GaN, less that of gaseous GaCl₃ from the vacuum, eV": {"HSE06": -11.11, "r²SCAN": -10.53, "PBEsol": -10.21}, "standard_deviation_of_their_initial_state_shifts_in_PBEsol_eV": 0.05, "slope_of_the_layer's_initial_state_shifts_along_z_in_PBEsol_eV_per_nm": -0.08, "part of the line that is screening by the other layers, in the continuum model, eV": 0.04}, {"line": "O 1s", "layer": "amorphous Al₂O₃", "inner_atoms": 40, "of_which_a_hole_counts_in_the_mean": 3, "shift_eV": "the zero", "O 1s binding energy from the valence edge of GaN, eV": {"HSE06": 529.45, "r²SCAN": 530.07, "PBEsol": 530.33}, "standard_deviation_of_their_initial_state_shifts_in_PBEsol_eV": 0.4, "slope_of_the_layer's_initial_state_shifts_along_z_in_PBEsol_eV_per_nm": 0.7, "part of the line that is screening by the other layers, in the continuum model, eV": -0.1}], "the_same_atoms_in_the_clean_stack": [{"atom": "Ga142", "place": "1.0 Å into the GaN from interface 1", "bonds_angstrom": {"O157": 1.846, "N129": 1.922, "N128": 1.93, "N124": 1.949}, "iao_charge": 0.93, "Ga 2p shift, eV": {"HSE06": 0.06, "r²SCAN": 0.05, "PBEsol": 0.04}, "parts_of_PBEsol's_shift_eV": {"initial_state": -0.2, "final_state": 0.24}}, {"atom": "O206", "place": "2.7 Å into the amorphous Al₂O₃ from interface 1", "bonds_angstrom": {"Al174": 1.773, "Al276": 1.801, "Al214": 1.813}, "bond_angles_degrees": [115, 118, 125], "iao_charge": -0.89, "O 1s shift, eV": {"HSE06": 0.44, "r²SCAN": 0.41, "PBEsol": 0.35}, "parts_of_PBEsol's_shift_eV": {"initial_state": 0.4, "final_state": -0.05}}], "with_the_defect": [{"charge": "0", "net_spin_moment_mu_B": 0, "Fermi levels at which our DFT code's HSE06 has it lowest of the charges that stayed at the defect, in eV over the valence edge of GaN where that layer comes nearest, in a gap of 3.21 eV": [0.0, 3.21], "place": "0.7 Å into the amorphous Al₂O₃ from interface 1", "new_bonds_angstrom": {"Ga142–F287": 1.91, "Al200–F287": 1.82, "Al214–O238": 1.91, "Al214–F286": 1.78}, "broken_bonds_angstrom": {"O238–Al279": 2.62}, "atoms_with_a_hole": [{"atom": "F286", "which": "added", "place": "0.5 Å into the amorphous Al₂O₃ from interface 1", "bonds_angstrom": {"Al214": 1.776}, "iao_charge": -0.5, "F 1s binding energy from the valence edge of GaN, eV": {"HSE06": 683.16, "r²SCAN": 683.83, "PBEsol": 683.97}}, {"atom": "F287", "which": "added", "place": "0.8 Å into the amorphous Al₂O₃ from interface 1", "bonds_angstrom": {"Al200": 1.821, "Ga142": 1.914}, "bond_angles_degrees": [137], "iao_charge": -0.47, "F 1s binding energy from the valence edge of GaN, eV": {"HSE06": 683.57, "r²SCAN": 684.25, "PBEsol": 684.36}}, {"atom": "Ga142", "which": "bonded to the added F", "place": "1.1 Å into the GaN from interface 1", "bonds_angstrom": {"N128": 1.908, "F287": 1.914, "N124": 1.924, "N129": 1.929}, "iao_charge": 0.99, "Ga 2p shift, eV": {"HSE06": 0.56, "r²SCAN": 0.54, "PBEsol": 0.48}, "parts_of_PBEsol's_shift_eV": {"initial_state": 0.15, "final_state": 0.33}, "change_eV": {"HSE06": 0.5, "r²SCAN": 0.49, "PBEsol": 0.44}, "parts_of_PBEsol's_change_eV": {"initial_state": 0.35, "final_state": 0.09}}, {"atom": "O206", "which": "2.6 Å from the defect's centre", "place": "2.8 Å into the amorphous Al₂O₃ from interface 1", "bonds_angstrom": {"Al174": 1.755, "Al276": 1.786, "Al214": 1.924}, "bond_angles_degrees": [117, 118, 125], "iao_charge": -0.89, "O 1s shift, eV": {"HSE06": -0.02, "r²SCAN": -0.03, "PBEsol": -0.06}, "parts_of_PBEsol's_shift_eV": {"initial_state": 0.01, "final_state": -0.07}, "change_eV": {"HSE06": -0.45, "r²SCAN": -0.44, "PBEsol": -0.41}, "parts_of_PBEsol's_change_eV": {"initial_state": -0.4, "final_state": -0.01}}], "near_atoms_angstrom": {"F287": [0.22, 0.9, 0.07], "F286": [-0.48, -1.31, -0.2], "Ga142": [-0.15, 0.46, -1.75], "Al214": [0.37, -1.53, 1.34], "Al200": [1.69, 1.31, 1.07], "O177": [1.38, -0.29, 2.16], "O206": [-1.28, -0.88, 2.08], "N128": [1.19, -0.78, -2.31], "O156": [1.48, -2.53, 0.2], "N124": [-1.94, -0.07, -2.22], "O161": [2.94, 0.32, 0.06], "Ga141": [0.79, -2.54, -1.59], "Al276": [-2.82, -0.72, 1.19], "N129": [0.25, 2.28, -2.28], "O278": [0.64, 2.36, 2.2], "O162": [1.8, 2.95, 0.13], "O153": [-2.8, -2.06, 0.07], "Ga138": [-2.37, -1.89, -1.72], "Ga147": [2.04, 2.81, -1.69], "O158": [-1.04, 3.79, 0.36], "N123": [-0.99, -3.13, -2.23]}, "PBEsol's initial-state changes of the near atoms' lines, with no hole, eV": {"Ga142 2p": 0.35, "Al214 2p": 0.44, "Al200 2p": 0.11, "O177 1s": 0.08, "O206 1s": -0.4, "N128 1s": 0.09, "O156 1s": -0.48, "N124 1s": -0.02, "O161 1s": 0.03, "Ga141 2p": -0.09, "Al276 2p": -0.17, "N129 1s": 0.02, "O278 1s": -0.08, "O162 1s": -0.1, "O153 1s": -0.28, "Ga138 2p": -0.06, "Ga147 2p": -0.02, "O158 1s": 0.03, "N123 1s": -0.08}}], "agreement_of_the_functionals_on_the_changes": {"margin": 0.1, "all methods": {"on_each_atom's_sign": {"agree": 2, "disagree": 0}, "on_each_pair's_order": {"agree": 1, "disagree": 0}}, "r²SCAN against HSE06": {"on_each_atom's_sign": {"agree": 2, "disagree": 0}, "on_each_pair's_order": {"agree": 1, "disagree": 0}, "mean_difference": 0.0, "mean_absolute_difference_as_percent_of_the_mean_size": 2.1, "mean_absolute_difference_in_changes_between_atoms_as_percent_of_their_mean_size": 2.1}, "PBEsol against HSE06": {"on_each_atom's_sign": {"agree": 2, "disagree": 0}, "on_each_pair's_order": {"agree": 1, "disagree": 0}, "mean_difference": -0.01, "mean_absolute_difference_as_percent_of_the_mean_size": 10.5, "mean_absolute_difference_in_changes_between_atoms_as_percent_of_their_mean_size": 10.5}}, "median minutes for one hole on 32 CPUs, with each functional starting from the last one's orbitals": {"PBEsol": 5.5, "r²SCAN": 5.4, "HSE06": 45.1}, "run_times": ["single points of the ground state in VASP, in PBEsol, then r²SCAN, then HSE06, 2 runs (285 to 286 atoms): 3,050 to 4,113 s each on 32 vCPUs (AMD EPYC, Intel Xeon).", "single points with a core hole in VASP, in PBEsol, then r²SCAN, then HSE06, 10 runs (285 to 286 atoms): 2,642 to 4,044 s each on 32 vCPUs (AMD EPYC)."]}